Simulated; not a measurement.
{"material": "amorphous Si₅₀Mg₂₇Y₂₃ oxide", "nominal_atomic_percent": {"Mg": 10.33, "O": 61.76, "Si": 19.12, "Y": 8.8}, "how_its_cells_were_made": "The learned potential PET-MAD-S 1.6 cooled 6 melts of about 99 atoms (starting temperature 3800 to 4200 K) at 83 to 93 K/ps, with its pressure corrected to DFT's, to 45% of their starting temperature, and then to 300 K in a few ps. VASP, in r²SCAN+rVV10 without spin, then relaxed each glass's atoms and volume at 0 K. Springs kept the hot anions from pairing. So fast a quench leaves more disorder than a real glass has, and the composition may really crystallise or unmix.", "cell": "Number 1 of 6. One cell's values scatter about the glass's.", "atoms_in_the_cell": {"Mg": 10, "O": 60, "Si": 19, "Y": 8}, "structure": {"method": "A learned potential's quench, last relaxed in r²SCAN+rVV10 by our DFT code.", "cubic_cell_side_angstrom": 10.777, "positions_angstrom": {"Mg": [[6.74, 2.79, 5.12], [3.68, 0.19, 10.53], [4.78, 1.8, 2.6], [9.17, 4.68, 4.63], [7.56, 8.51, 0.35], [6.55, 5.28, 10.4], [7.35, 10.14, 6.62], [0.46, 4.93, 7.26], [7.73, 2.96, 2.32], [0.05, 7.37, 9.06]], "O": [[4.18, 7.48, 3.71], [5.38, 10.16, 6.61], [1.51, 5.75, 8.63], [7.86, 6.23, 7.56], [1.73, 2.09, 3.25], [8.88, 6.61, 5.05], [0.32, 4.62, 5.21], [8.64, 0.21, 7.94], [5.46, 1.03, 10.15], [10.02, 0.43, 2.95], [6.16, 7.28, 10.45], [2.85, 4.44, 5.33], [0.54, 3.54, 1.36], [10.35, 6.72, 7.26], [0.39, 2.83, 9.71], [4.88, 4.15, 10.35], [1.59, 6.87, 4.38], [1.87, 4.86, 2.99], [10.15, 0.09, 10.22], [10.64, 6.18, 1.52], [6.91, 4.7, 1.49], [8.54, 10.65, 5.09], [9.32, 4.43, 0.03], [4.49, 5.31, 1.99], [0.39, 8.62, 1.8], [8.59, 8.63, 6.63], [7.88, 4.04, 6.09], [3.93, 8.09, 1.03], [5.7, 1.96, 6.57], [6.09, 9.73, 1.2], [10.62, 1.3, 5.42], [6.64, 1.51, 1.62], [3.84, 6.9, 9.33], [6.48, 8.55, 4.18], [6.82, 4.14, 8.67], [6.28, 5.91, 3.91], [9.44, 7.77, 10.43], [1.01, 0.76, 8.29], [0.49, 9.16, 8.51], [1.51, 7.48, 10.53], [4.5, 9.31, 9.48], [7.7, 10.54, 10.41], [2.61, 5.33, 0.31], [2.3, 9.23, 3.47], [2.39, 8.76, 6.17], [9.22, 4.29, 2.71], [8.61, 7.99, 1.98], [5.06, 0.69, 4.28], [5.83, 3.4, 3.42], [5.29, 7.16, 6.14], [3.24, 1.02, 6.23], [0.09, 8.97, 4.9], [9.43, 4.14, 8.19], [1.44, 3.21, 7.44], [3.03, 2.07, 9.33], [1.81, 10.48, 10.66], [3.25, 3.13, 1.5], [3.64, 0.36, 1.77], [8.6, 2.14, 9.78], [8.38, 2.28, 4.11]], "Si": [[6.43, 0.38, 0.51], [10.11, 4.64, 1.46], [0.75, 10.39, 9.49], [2.37, 6.35, 9.8], [10.0, 7.69, 1.17], [5.53, 7.24, 4.56], [1.71, 5.24, 4.6], [8.79, 0.54, 9.5], [4.68, 7.98, 10.38], [1.64, 8.48, 4.79], [9.66, 3.36, 9.62], [5.89, 4.89, 2.73], [1.56, 2.27, 8.71], [3.88, 4.44, 0.76], [8.93, 7.05, 6.61], [7.9, 4.61, 7.58], [9.41, 1.04, 4.31], [1.82, 3.36, 2.3], [4.78, 0.74, 5.89]], "Y": [[4.66, 9.49, 2.9], [1.27, 10.7, 2.12], [5.12, 2.62, 8.73], [2.22, 7.16, 2.0], [1.81, 2.4, 5.48], [8.7, 8.62, 4.06], [4.14, 8.44, 7.34], [10.43, 10.18, 6.68]]}}, "density": {"method": "The volume that VASP's r²SCAN+rVV10 gave after the learned potential's quench.", "known_error": "It was 4% from the measured density (root mean square) in 45 oxide glasses and dense films.", "g_per_cm3": 3.25}, "thermal_conductivity": {"method": "Calculated by the harmonic theory of Allen and Feldman, in r²SCAN+rVV10 without spin, by our plane-wave PAW DFT code. That relaxed the cell's atoms again at its volume, to 0.003 eV/Å, and found its force constants by perturbation theory, at 500 eV and Γ. They were interpolated to 4×4×4 wavevectors, with the long-ranged forces of the Born charges. A mode's diffusivity sums its couplings to the others by the heat flux, and we gave that sum's delta function a Gaussian's standard deviation of 1.4 meV, which is four spacings of the lower half of the modes. The modes have Bose–Einstein statistics, and the structure is frozen at every temperature. Anharmonicity, the long free paths of sound waves, any electrons' heat and a film's interfaces are left out.", "known_error": "It usually reads low, and it failed its check on films. For about 55 bulk oxide glasses at room temperature, it gave a median 0.8 of the measured value, and 0.65 to 1.1 for eight in ten. About a quarter of those were measured as diffusivities, which we multiplied by our own heat capacities. For 19 oxide and nitride films the median was 0.8 too, but that range was 0.5 to 1.6, and it predicted the changes between one laboratory's films no better than assuming none. In–Zn and In–Ga–Zn oxides read 0.45 to 0.75, and no oxide of Hf or Zr could be checked. Other temperatures are nearly unchecked, and the cold values can be much lower still, as Si₃N₄'s was at 100 K.", "at_300_k_w_per_m_k": 0.88, "along_x_y_and_z_at_300_k_w_per_m_k": [0.852, 0.92, 0.868], "by_temperature_w_per_m_k": {"100 K": 0.449, "150 K": 0.623, "200 K": 0.74, "250 K": 0.821, "300 K": 0.88, "400 K": 0.957, "500 K": 1.0, "600 K": 1.03}}, "dielectric_response": {"method": "Perturbation theory in r²SCAN+rVV10 by our DFT code, on a shifted 2×2×2 mesh, with the ions' part from the harmonic modes at Γ. One soft mode can dominate that part in a cell.", "known_error": "These weren't themselves checked against measurements. In 356 oxide cells both constants were a median 2% above those of a method in VASP, whose static constant erred by about 25% against measured oxides. That one was 1.6 to 1.8 times too high for five of nine films with much La or Zr, and only 0.4 to 0.6 of the four highest measured constants, those of Nb₂O₅, SrTa₂O₆, LaLuO₃ and a bismuth borate.", "electronic_dielectric_constant": 2.75, "static_dielectric_constant": 7.54, "mean_born_charges_e": {"Mg": 2.07, "O": -1.8, "Si": 3.11, "Y": 3.56}}, "run_times": ["r²SCAN+rVV10 relaxation, perturbation theory with a field and Allen–Feldman sums in our DFT code (97 atoms): 450 s on 16 vCPUs (AMD EPYC)."]}